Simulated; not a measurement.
{"formula": "In2Se3", "space_group": "Imm2", "property": "point defect", "of": {"defect": "F on Se's site", "site": ["Se", "2a", 0, 0, 0.2767]}, "method": {"name": "HSE06 supercell at one k-point, with the atoms held where r²SCAN+rVV10 left them after a search in PBEsol, and corrected for its size", "program": "VASP 6.6.1, with our DFT code for the band gap and the permittivities, and pydefect 0.10.1 for the correction"}, "notes": ["Charges from +1 to −1 were calculated, in a supercell of 50 atoms whose images lie 12.3 Å apart. There, at one mean-value k-point, away from Γ, VASP relaxed eleven defect structures with PBEsol, and then, with r²SCAN+rVV10, the best at each charge that the defect held. A relaxation stops, often at its first step in the second functional, once it is predicted to gain under 4 meV more in the first or 8 meV in the second, and that gain is counted. One that runs out of steps may have up to 50 meV left. The size correction (after Kumagai and Oba) uses a static permittivity of 9.5 to 16.2 by axis. Of two sites it is on the one that is lowest at a charge of +1, by 0.85 eV in PBEsol. Its other charges were started only there, and on another site its levels may differ.", "Only the nearest neighbours are listed, so longer bonds may be left out.", "A shallow level's depth isn't the hybrid's own, since the model takes its mass and permittivity from the study in r²SCAN."], "caution": "The crystal's structure or ground state is in some doubt; see the notes after the results.", "values": {"host_band_gap_eV": 1.13, "stable_charges": [1, 0], "transition_levels": [{"charges": "+1/0", "above_valence_band_eV": 1.12, "below_conduction_band_eV": 0.01, "kind": "shallow donor"}]}, "structure": {"cell": {"a": 4.084, "b": 12.31, "c": 5.777}, "sites": [["In", "4d", 0, 0.1584, 0], ["Se", "2a", 0, 0, 0.2767], ["Se", "4d", 0, 0.3473, 0.2102]], "relaxed_in": "r²SCAN+rVV10", "starting_structure": "a guess, made by putting other elements into another crystal's structure, and relaxing or resizing it with learned potentials"}, "ground_state": {"method": "r²SCAN+rVV10", "program": "our DFT code", "energy_above_hull_meV_per_atom": 14, "magnetic_order": "none"}, "notes_on_the_results": {"notes": ["VASP then ran HSE06 on four of the defect's structures and on the perfect cell, with the atoms held. Those are the states that were stable in r²SCAN or might become so, and the hybrid hasn't tested any other charge. The valence-band top is the perfect cell's highest level, moved by r²SCAN's step from its k-point to the true top, and the gap of 1.1 eV is HSE06's by our DFT code.", "As the Fermi level rises through the gap, the defect's charge goes from +1 to 0. (+1/0) is shallow: no deeper state of its electron was found, and a hydrogen-like model with a calculated band mass of 0.15 free-electron masses binds it by roughly 0.015 eV. No negative state was found to be stable in the gap (though the crossing (+1/−1) lies only 0.05 eV inside the conduction band).", "Counting from the valence-band top, the study from r²SCAN+rVV10's energies, in the same gap, has (+1/0) at 1.08 eV; (0/−1) at 1.10 eV. That study's energy at a charge of 0 isn't plain r²SCAN's, whose self-interaction tends to spread a carrier. The trapped electron's energy is taken from its orbital, as calculated in the same structure without that carrier. Not all of that study's levels are settled.", "At a charge of +1, it has 2 In at 2.14 Å, where Se had 2 In at 2.52 Å, and lies 1.1 Å off the site.", "The remaining notes are on the crystal's structure and ground state.", "The crystal lies 14 meV per atom above another structure of this formula, one built by analogy with a form of In₂S₃, in space group I4_1/amd.", "Another structure of this formula, a measured one (COD 2106380) in space group P6_1, lies 10 meV per atom below the crystal.", "At its size, the gap in r²SCAN+rVV10 is typically 20 to 40% too narrow, by our tests, and can be under half the real one."], "on_the_method": {"known_error": "Twenty donors' levels were 0.13 eV from measured ones on average, but the eight deeper than 0.1 eV were 0.3 off and the worst 1.2."}}, "run_times": {"this_property": ["Our DFT code, r²SCAN single point, 2 runs (5 atoms): 4 s (64 k-points) and 12 s (243 k-points) on 4 vCPUs.", "Our DFT code, r²SCAN single point with band energies, 2 runs (5 atoms, 144 k-points): 8 s (bands at 8 k-points) and 21 s (bands at 163 k-points) on 4 vCPUs.", "Our DFT code, HSE06 single point with band energies (5 atoms, 135 k-points, bands at 1 k-point): 65 s on 16 vCPUs (Intel Xeon).", "Our DFT code, r²SCAN single point with band energies (5 atoms, 135 k-points, bands at 4 k-points): 9 s on 4 vCPUs (Intel Xeon).", "Our DFT code, r²SCAN DFPT Γ-point phonons, permittivity and Born charges with their ground state (5 atoms, 243 k-points, further k-points of its own for the field's response): 67 s on 16 vCPUs (Intel Xeon).", "pydefect, finite-size charge corrections, 16 runs: 2 to 5 s each on 4 vCPUs, summing to 40 s.", "Its runs, timed or not, include those on the perfect crystal, and the semilocal search for the defect's structures."]}}